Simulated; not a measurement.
{"formula": "Ba3InSn2O9", "space_group": "P-3m1", "property": "magnetic ordering temperature, exchange couplings and magnons", "method": {"name": "r²SCAN linear response, with a classical Monte Carlo", "program": "The DFT code and UppASD 6.0.2"}, "notes": ["These values belong to the calculated collinear order, which may well not be the real one, and another order would have others.", "The spins are turned slightly, with all the electrons free to relax, and the energy is mapped on E = −Σ J e·e over pairs of unit vectors, so a positive J favours parallel spins.", "The Curie–Weiss temperature is much rougher than an ordering temperature, and can have the wrong sign where couplings compete.", "A coupling's neighbours are the number of such pairs that an atom of its first site has, on average.", "An element's sites are numbered as they come in the structure.", "The values leave out spin–orbit coupling.", "The remaining notes are on the crystal's structure and ground state.", "r²SCAN can give a metal moments that are too large, or that the real one lacks, and can choose the wrong order."], "caution": "Some of these results are doubtful; see the notes after them.", "structure": {"cell": {"a": 5.895, "c": 7.253}, "sites": [["Ba", "1a", 0, 0, 0], ["Ba", "2d", "1/3", "2/3", 0.3375], ["In", "1b", 0, 0, 0.5], ["Sn", "2d", "1/3", "2/3", 0.8369], ["O", "3e", 0.5, 0, 0], ["O", "6i", 0.1705, 0.8295, 0.6725]], "relaxed_in": "r²SCAN", "starting_structure": "a calculated one from the Alexandria database"}, "values": {"curie_temperature_K": 77, "mean_field_temperature_K": 102, "curie_weiss_temperature_K": 102, "model_keeps_the_order": true, "magnon_bandwidth_meV": 469, "spin_wave_stiffness_meV_Å2": 737, "exchange_stiffness_pJ_per_m": 1.3, "mean_spins_with_what_they_induce_μB": {"O2": 0.16}, "chief_couplings": [{"pair": "O2–O2", "distance_Å": 2.88, "neighbours": 2, "J_meV": 4.25}, {"pair": "O2–O2", "distance_Å": 3.01, "neighbours": 2, "J_meV": 2.95}, {"pair": "O2–O2", "distance_Å": 3.05, "neighbours": 2, "J_meV": 1.52}, {"pair": "O2–O2", "distance_Å": 4.19, "neighbours": 2, "J_meV": 1.19}, {"pair": "O2–O2", "distance_Å": 4.29, "neighbours": 1, "J_meV": 2.47}, {"pair": "O2–O2", "distance_Å": 5.89, "neighbours": 4, "J_meV": 1.55}, {"pair": "O2–O2", "distance_Å": 5.89, "neighbours": 3, "J_meV": 0.17}]}, "ground_state": {"method": "r²SCAN", "program": "dft", "energy_above_hull_meV_per_atom": 42, "magnetic_order": "ferromagnetic", "kind_of_order_is_decided_in_this_method": false}, "notes_on_the_results": {"notes": ["No d or f shell in it has a moment of over 0.25 μB, so the model takes the atoms with the largest moments for its spins. Such moments needn't act as rigid spins, so its temperatures may be far off.", "An oxide or a halide without a gap is often a false metal, whose couplings can be far from the real crystal's.", "In this calculation it is a metal.", "All of one atom's couplings add up to: O2 +26.3 meV. The model fades them out between 12 and 24 Å, and each sum is of the faded ones, though the chief couplings are given whole.", "In the model this order is stable against every small turn, so no spiral, canting or other order lies lower.", "Moments this small change their size as they turn, which the model leaves out, so the temperatures may be wrong by a factor of two or more. Couplings that oppose this order cancel 32% of those that favour it. The Monte Carlo's figure is sensitive to errors in that share.", "The magnons are from linear spin-wave theory without anisotropy. Their stiffness is the geometric mean of three principal values that run from 490 to 900 meV Å². The higher magnons would be broadened by the electrons' spin flips. The model holds these small moments at a fixed size, so its magnons may be far off.", "The response is on a k-mesh of 525 points, with a smearing of 0.1 eV.", "A metal's distant couplings converge slowly. In our test on 142 metals of up to 16 atoms, by the force theorem, a k-mesh 1.5 times as fine, with the couplings faded out by 36 Å, changed the mean-field temperature by a median 1%. It changed those stiffnesses and magnon speeds that we would give as values by a median 3%, and one in ten by over 14%, and it reversed the order's stability against small turns in 9 of the metals.", "The remaining notes are on the crystal's structure and ground state.", "The magnetic order is undecided, since a rougher run with opposed spins, which are slight within the atomic spheres, ended near or below parallel spins and wasn't followed up.", "The ground state's Fermi level lies about 0.2 eV below a gap of about 2.1 eV, with 1 hole between them for every 15 atoms. The crystal's carriers and moments are those of holes in its anions' p bands. A functional without exact exchange spreads such holes too far, and so can a hybrid on the same symmetric structure. A real crystal would probably trap them, on single anions or in bonds between two, and not be a magnetic metal."]}, "run_times": {"this_property": ["r²SCAN single point (15 atoms, 100 k-points, spin-polarised, light settings): 10 s on 4 vCPUs (AMD EPYC).", "r²SCAN single point with exchange couplings (15 atoms, 525 k-points, spin-polarised): 19 min on 8 vCPUs (Intel Xeon).", "UppASD, classical Heisenberg Monte Carlo temperature scan with the model's ground state and spin waves (6 spins and 4,680 couplings per cell, supercells of some thousands of spins): 7.2 min on 2 vCPUs (AMD EPYC).", "Together these used 2.8 vCPU-hours."]}}